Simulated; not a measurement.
{"formula": "Hg2ZnS3", "space_group": "P3m1", "property": "surface energy and band edges", "of": {"face": "(1 1 -2 1)", "terminations": ["S, with Hg at 0.20 Å, S at 0.70 Å and Zn at 0.83 Å beneath it as cut", "Hg, with S at 0.20 Å and Zn at 0.65 Å beneath it as cut"]}, "method": {"name": "r²SCAN on a slab", "program": "dft"}, "notes": ["The cut breaks 7.0 Hg–S (2.52 to 2.55 Å) and 2.8 Zn–S (2.43 Å) bonds per nm², for the two new faces together.", "The slab's two sides differ, so its energy and stress are their means, and any pair of numbers is in the order of the terminations.", "The slab is bare and stoichiometric. A learned potential (PET-OMat) chose its cut.", "The values leave out spin–orbit coupling."], "caution": "Some of these results are doubtful; see the notes after them.", "values": {"mean_surface_energy_J_per_m2": null, "ionisation_energy_eV": null, "electron_affinity_eV": null}, "structure": {"cell": {"a": 4.041, "c": 10.07}, "sites": [["Hg", "1a", 0, 0, 0], ["Hg", "1b", "1/3", "2/3", 0.3522], ["Zn", "1c", "2/3", "1/3", 0.67], ["S", "1a", 0, 0, 0.2503], ["S", "1b", "1/3", "2/3", 0.6041], ["S", "1c", "2/3", "1/3", 0.9]], "relaxed_in": "r²SCAN", "starting_structure": "a calculated one from the Alexandria database", "slab": {"atoms": 54, "thickness_A": 17.8, "surface_cell": {"a": 7.0, "b": 10.85, "gamma": 71.2}}}, "ground_state": {"method": "r²SCAN", "program": "dft", "energy_above_hull_meV_per_atom": 55, "magnetic_order": "none"}, "notes_on_the_results": {"notes": ["As cut, the slab has an electric field inside, from a polar cut or from charge that passes between its sides, and it wasn't relaxed. Another termination of this face needn't have one. Such a field tilts a slab's levels, and makes its energy depend on its thickness. So its figures are unreliable, and none is given as a value.", "The remaining notes are on the crystal's structure and ground state.", "In r²SCAN, a gap as narrow as this crystal's is often half the real one, or less."], "on_the_method": {"known_error": "None applies, since it gives no value."}}, "run_times": {"this_property": ["The learned potential PET-OMat, first guess at the structure, which DFT may not use (6 atoms): 10 s on 4 vCPUs (AMD EPYC).", "The learned potential PET-OMat, screening and relaxations of candidate slabs, 5 runs (at most 128 atoms): from 56 s (1 face) to 5.0 min (14 faces) on 16 vCPUs, summing to 9.9 min.", "r²SCAN relaxation in a fixed cell, 2 runs (12 k-points, cell with vacuum, 6 steps): 39 s (36 atoms) and 67 s (54 atoms) on 16 vCPUs (AMD EPYC).", "r²SCAN single point, 21 runs: from 27 s (36 atoms, 21 k-points, cell with vacuum) to 5.5 min (108 atoms, 20 k-points, cell with vacuum) on 16 vCPUs (AMD EPYC), summing to 32 min.", "r²SCAN single point, 9 runs: from 15 s (6 atoms, 238 k-points) to 71 s (6 atoms, 1,596 k-points) on 4 vCPUs, summing to 4.5 min.", "r²SCAN single point with band energies (54 atoms, 15 k-points, bands at 17 k-points, cell with vacuum): 1.7 min on 16 vCPUs (AMD EPYC).", "r²SCAN single point with band energies (6 atoms, 144 k-points, bands at 1 k-point): 5 s on 4 vCPUs (AMD EPYC).", "HSE06 single point with band energies (6 atoms, 144 k-points, bands at 1 k-point): 17 s on 16 vCPUs (AMD EPYC).", "HSE06 single point (36 atoms, 6 k-points, cell with vacuum): 88 s on 16 vCPUs (AMD EPYC).", "Together these used 13 vCPU-hours.", "These runs were for 9 cuts of its faces together."]}}